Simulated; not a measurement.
{"formula": "Hf5Ga2Sb", "space_group": "I4/mcm", "property": "optical response and colour of a metal", "method": {"name": "r²SCAN", "program": "dft", "known_error": "In our tests on 21 metals, its reflectance near 633 nm missed the measured one by 4 percentage points in the median, but by 19 to 28 in copper, TiN and AuAl₂, and in an earlier test by 38 in VN."}, "notes": ["The spectrum is that of independent particles, without local fields or spin–orbit coupling. The free electrons' damping isn't calculated, but taken as 0.1 eV. The transitions between bands are smeared by 0.1 eV, and their lifetimes, which would smooth peaks and dips, are left out.", "A reflectance is a flat surface's at normal incidence, and the colour is that of its mirror reflection in daylight. They and ε are means over polarisations. The film is free-standing and has that mean ε, and the sunlight is AM1.5G. The sphere is far smaller than the wavelength, and a value for a range is a mean over photon energy.", "The lowest plasmon is taken as the first energy at which ε₁ rises through zero with an ε₂ under 2, or under 5 if that zero is sharp. The strongest peak of energy loss can lie far higher. Over 8 eV ε₁ often grazes zero, so the plasmon can be many eV wide, and another zero could have counted. Its energy hasn't been tested against measurement."], "structure": {"cell": {"a": 7.16, "c": 12.46}, "sites": [["Hf", "4c", 0, 0, 0], ["Hf", "16l", 0.1576, 0.6576, 0.1497], ["Ga", "8h", 0.3626, 0.8626, 0], ["Sb", "4a", 0, 0, 0.25]], "relaxed_in": "r²SCAN", "starting_structure": "a calculated one from the Alexandria database"}, "values": {"unscreened_plasma_energy_of_free_electrons_eV": 2.93, "least_unscreened_plasma_energy_over_polarisations_eV": 2.33, "polarisation_of_plasmon_and_onset": "across c", "lowest_plasmon_eV": 17.28, "interband_onset_eV": null, "reflectance_percent": {"450 nm": 41, "550 nm": 45, "633 nm": 47, "650 nm": 47}, "permittivity_at_633_nm": {"ε1": 3.7, "ε2": 15}, "interband_ε2": {"0.5 eV": 74, "0.75 eV": 38, "1 eV": 28, "1.25 eV": 18, "1.5 eV": 15, "2 eV": 15, "3 eV": 13, "5 eV": 11}, "colour_CIELAB": {"L*": 73, "a*": 1, "b*": 4, "C*": 4}, "sunlight_absorbed_by_an_opaque_piece_percent": 48, "daylight_through_a_10_nm_film_percent": 31, "width_of_hyperbolic_range_eV": 0.0, "absorption_of_a_small_sphere_in_water_um2_per_um3": {"400 to 700 nm": 15, "700 to 1350 nm": 7.3}, "mean_interband_ε2_from_800_to_2500_nm": 31}, "ground_state": {"method": "r²SCAN", "program": "dft", "energy_above_hull_meV_per_atom": 36, "magnetic_order": "none"}, "notes_on_the_results": {"notes": ["The free electrons' plasma energy is 2.93 eV (3.2 across c and 2.3 along c). The plasmon is given for light polarised across c, where the crystal conducts best. That polarisation's ε₁ first rises through zero at 1.52 eV, but with an ε₂ of 15 that is too damped to count as a plasmon. The lowest zero that is sharp, or has little loss, is the plasmon at 17.28 eV.", "For light polarised across c, the ε₂ of the transitions between bands is already over 1 at 0.3 eV, the lowest energy that is looked at, so no onset is given. A clear window, in which it stays under 1 just above the plasmon, is looked for only where the plasmon lies under 5 eV.", "The absorption of a small sphere of it in water has no strong, clear peak between 0.5 and 5 eV, but rises to 43 μm² per μm³ by 5 eV. The sphere's plasmon needs ε₁ near −3.5 and a small ε₂.", "From 3.43 eV to 3.89 eV, ε₁ is negative for one polarisation and positive for another, and that is the widest of several such stretches. But to count as hyperbolic it has to be larger in size than ε₂ in both, and no such range is 0.05 eV wide. Within that stretch it comes nearest at 3.80 eV, where ε is 3.7 + 11i across c and −0.38 + 11i along c."]}, "run_times": {"this_property": ["r²SCAN single point with independent-particle optics (16 atoms, 200 k-points, 100-point k-mesh for the optics, 315 bands, k·p interpolation between the k-points): 5.5 min on 4 vCPUs (Intel Xeon)."]}}